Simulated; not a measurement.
{"formula": "ScHfPd4", "space_group": "C2/m", "property": "optical response and colour of a metal", "method": {"name": "r²SCAN", "program": "dft", "known_error": "In our tests on 21 metals, its reflectance near 633 nm missed the measured one by 4 percentage points in the median, but by 19 to 28 in copper, TiN and AuAl₂, and in an earlier test by 38 in VN."}, "notes": ["The spectrum is that of independent particles, without local fields or spin–orbit coupling. The free electrons' damping isn't calculated, but taken as 0.1 eV. The transitions between bands are smeared by 0.1 eV, and their lifetimes, which would smooth peaks and dips, are left out.", "A reflectance is a flat surface's at normal incidence, and the colour is that of its mirror reflection in daylight. They and ε are means over polarisations. The film is free-standing and has that mean ε, and the sunlight is AM1.5G. The sphere is far smaller than the wavelength, and a value for a range is a mean over photon energy. The dip is the lowest clear local minimum from 390 to 750 nm, and its place is only rough.", "The lowest plasmon is taken as the first energy at which ε₁ rises through zero with an ε₂ under 2, or under 5 if that zero is sharp. The strongest peak of energy loss can lie far higher. Over 8 eV ε₁ often grazes zero, so the plasmon can be many eV wide, and another zero could have counted. Its energy hasn't been tested against measurement."], "values": {"unscreened_plasma_energy_of_free_electrons_eV": 4.1, "least_unscreened_plasma_energy_over_polarisations_eV": 3.92, "polarisation_of_plasmon_and_onset": "none, as they are those of the mean ε", "lowest_plasmon_eV": 10.49, "interband_onset_eV": null, "reflectance_percent": {"450 nm": 36, "550 nm": 38, "633 nm": 40, "650 nm": 41}, "permittivity_at_633_nm": {"ε1": 3.1, "ε2": 9.8}, "dip_in_reflectance": {"wavelength_nm": 480, "reflectance_percent": 35}, "interband_ε2": {"0.5 eV": 59, "0.75 eV": 37, "1 eV": 27, "1.25 eV": 18, "1.5 eV": 11, "2 eV": 9.7, "3 eV": 11, "5 eV": 12}, "colour_CIELAB": {"L*": 68, "a*": 2, "b*": 3, "C*": 3}, "sunlight_absorbed_by_an_opaque_piece_percent": 48, "daylight_through_a_10_nm_film_percent": 41, "width_of_hyperbolic_range_eV": 0.0, "absorption_of_a_small_sphere_in_water_um2_per_um3": {"400 to 700 nm": 15, "700 to 1350 nm": 8.9}, "mean_interband_ε2_from_800_to_2500_nm": 28}, "structure": {"cell": {"a": 9.477, "b": 3.414, "c": 6.658, "beta": 110.61}, "sites": [["Sc", "2a", 0, 0, 0], ["Hf", "2c", 0, 0, 0.5], ["Pd", "4i", 0.3391, 0, 0.1725], ["Pd", "4i", 0.3391, 0, 0.6659]], "relaxed_in": "r²SCAN", "starting_structure": "a calculated one from the Alexandria database"}, "ground_state": {"method": "r²SCAN", "program": "dft", "energy_above_hull_meV_per_atom": 86, "magnetic_order": "none"}, "notes_on_the_results": {"notes": ["The free electrons' plasma energy is 4.10 eV (4.2 along b, 4.2 at 45° from a and 3.9 at 24° from c). The mean ε₁ first rises through zero at 1.73 eV, but with an ε₂ of 9.6 that is too damped to count as a plasmon. The lowest zero that is sharp, or has little loss, is the plasmon at 10.49 eV.", "Up to 8 eV, the mean ε₂ of the transitions between bands has a local peak of 19 at 4.5 eV. It is already over 1 at 0.3 eV, the lowest energy that is looked at, so no onset is given. A clear window, in which it stays under 1 just above the plasmon, is looked for only where the plasmon lies under 5 eV.", "At 633 nm, by axis, ε is −0.24 + 10i along c, 0.24 + 12i along b and 9.4 + 7.7i perpendicular to the bc plane. Depending on the polarisation, the reflectance runs from 33 to 45%, a contrast of 11 points by the unrounded values.", "The absorption of a small sphere of it in water has no strong, clear peak between 0.5 and 5 eV, but rises to 44 μm² per μm³ by 5 eV. The sphere's plasmon needs ε₁ near −3.5 and a small ε₂.", "From 1.42 eV to 1.98 eV, ε₁ is negative for one polarisation and positive for another, and that is the widest of several such stretches. But to count as hyperbolic it has to be larger in size than ε₂ in both, and no such range is 0.05 eV wide. Within that stretch it comes nearest at 1.58 eV, where ε is −6.9 + 13i along c and 3.5 + 6.2i perpendicular to the bc plane."]}, "run_times": {"this_property": ["r²SCAN single point with independent-particle optics (6 atoms, 600 k-points, 118 bands, k·p interpolation between the k-points): 2.9 min on 4 vCPUs (Intel Xeon)."]}}